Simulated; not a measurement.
{"formula": "C6H9Br2IN2", "space_group": "P-1", "property": "orbital make-up of the electronic states", "method": {"name": "r²SCAN+rVV10, with Löwdin's projections of the states", "program": "our DFT code", "known_error": "In our tests on 61 crystals, our DFT code and VASP agreed within 0.05 eV on a centre and 1 point on a share nine times in ten, but another choice of orbitals often changes a share by 10 to 60% of itself, and typically moves a centre by 0.1 eV, or by 0.3 for an early metal's d and 0.7 for a metal's p."}, "notes": ["Our DFT code projects the states on free atoms' orbitals, made orthogonal by Löwdin's method, and our own script averages over energy, so counts and shares are approximate.", "A shell's centre is the mean energy of the middle 80% of its filled states, over all its element's atoms, and its marks are the means around their 10% and 90% points. Its count includes its share of the bonds, so a formally empty shell has one too.", "Energies are from the valence-band top, and states are counted down to −12 eV. A shell may have gaps between its marks, so its centre is a mean and needn't be a level. Weight in a distant band can pull a mark far out, and the centre too.", "The shares of the highest filled and the lowest empty state are means over any states that are degenerate with them. Those within 0.3 eV can differ, since a flatter band nearby can outweigh that state.", "The rest of the states lies in shells that aren't named, such as most elements' outer s, or in no orbital, as between the atoms.", "These states are calculated without spin–orbit coupling, which would split Br 4p and I 5p.", "The remaining notes are on the crystal's structure and ground state.", "In a crystal of molecules, the gap in r²SCAN+rVV10 was typically 35 to 45% narrower than by G₀W₀ in our tests.", "With spin–orbit coupling a gap in r²SCAN+rVV10 is usually too narrow, so it needn't be nearer the real one than the gap without."], "caution": "Some of these results are doubtful; see the notes after them.", "structure": {"cell": {"a": 8.101, "b": 8.362, "c": 9.243, "alpha": 107.75, "beta": 116.44, "gamma": 97.65}, "sites": [["C", "2i", 0.0587, 0.2049, 0.4074], ["C", "2i", 0.0814, 0.7247, 0.5827], ["C", "2i", 0.0892, 0.6789, 0.4267], ["C", "2i", 0.1833, 0.2218, 0.6987], ["C", "2i", 0.1954, 0.1749, 0.5493], ["C", "2i", 0.3473, 0.0972, 0.5387], ["H", "2i", 0.0391, 0.3213, 0.8209], ["H", "2i", 0.064, 0.171, 0.2867], ["H", "2i", 0.187, 0.703, 0.6925], ["H", "2i", 0.2145, 0.5627, 0.2895], ["H", "2i", 0.281, 0.207, 0.8167], ["H", "2i", 0.2856, -0.0168, 0.4128], ["H", "2i", 0.3166, 0.5848, 0.5068], ["H", "2i", 0.4605, 0.193, 0.5469], ["H", "2i", 0.4167, 0.0561, 0.6465], ["N", "2i", 0.0452, 0.2925, 0.708], ["N", "2i", 0.2233, 0.6131, 0.408], ["I", "2i", 0.3014, 0.0617, 0.1002], ["Br", "2i", 0.1492, 0.7129, 0.0242], ["Br", "2i", 0.456, 0.4086, 0.1905]], "relaxed_in": "r²SCAN+rVV10", "starting_structure": "a measured one from the Crystallography Open Database"}, "values": {"filled_shells": {"C 2p": {"electrons_per_atom": 2.8, "centre_eV": -5.27, "lower_mark_eV": -9.9, "upper_mark_eV": -1.7}, "H 1s": {"electrons_per_atom": 0.6, "centre_eV": -6.25, "lower_mark_eV": -10.5, "upper_mark_eV": -3.5}, "N 2p": {"electrons_per_atom": 3.7, "centre_eV": -6.39, "lower_mark_eV": -10.4, "upper_mark_eV": -1.4}, "I 5p": {"electrons_per_atom": 4.8, "centre_eV": -1.53, "lower_mark_eV": -4.1, "upper_mark_eV": -0.2}, "Br 4p": {"electrons_per_atom": 5.4, "centre_eV": -1.57, "lower_mark_eV": -3.5, "upper_mark_eV": -0.4}}, "shares_within_0.3_eV_of_the_valence_band_top_percent": {"I 5p": 37, "Br 4p": 29, "C 2p": 20, "N 2p": 12, "H 1s": 1, "the rest": 1}, "shares_within_0.3_eV_of_the_conduction_band_bottom_percent": {"I 5p": 49, "Br 4p": 40, "C 2p": 3, "H 1s": 1, "N 2p": 1, "the rest": 6}, "shares_of_the_highest_filled_state_percent": {"I 5p": 60, "Br 4p": 37, "C 2p": 1, "N 2p": 1}, "shares_of_the_lowest_empty_state_percent": {"I 5p": 50, "Br 4p": 39, "C 2p": 2, "H 1s": 2, "N 2p": 1, "the rest": 6}}, "ground_state": {"method": "r²SCAN+rVV10", "program": "our DFT code", "energy_above_hull_meV_per_atom": 185, "magnetic_order": "none"}, "notes_on_the_results": {"notes": ["What a shell has below the lowest energy that is counted, as in the 2s bands of N, O and F, is left out, so its count can be short. That limit may run through a band here, so the marks and centres of H 1s and N 2p may depend on it.", "The remaining notes are on the crystal's structure and ground state.", "Its volume ends 7% smaller than in the measured structure from which it began. The calculation leaves out thermal and zero-point expansion."]}, "run_times": {"this_property": ["Our DFT code, r²SCAN+rVV10 single point with density of states (40 atoms, 4×4×4 k-mesh, 8×8×8 k-mesh for the density of states): 99 s on 16 vCPUs (AMD EPYC)."]}}